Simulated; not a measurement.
{"material": "amorphous In₅₃Ga₂₈Sn₁₂Hf₇ oxide", "family": "amorphous oxide semiconductors", "design": {"base": "In", "second": "Sn", "second_percent": 12, "third": "Ga", "third_percent": 28, "fourth": "Hf", "fourth_percent": 7}, "nominal_atomic_percent": {"Ga": 10.79, "Hf": 2.7, "In": 20.42, "O": 61.46, "Sn": 4.62}, "method": "One cell of this glass, which learned potentials quenched from the melt and DFT then relaxed. One cell's values scatter about the glass's. Springs kept the hot anions from pairing. So fast a quench leaves more disorder than a real glass has, and the composition may really crystallise or unmix. VASP then calculated the cells in r²SCAN+rVV10 at one k-point, without spin. A cell counts as relaxed if no force is over 0.15 eV/Å. A learned potential proposes how the ions follow a strain or a field, and directions in which it slides are pinned. That can leave one cell's modulus a fifth too high. The moduli are Voigt's averages, an upper bound. Neighbours are counted within 1.32 times the cation's usual distance to its three nearest anions, and their means are over the cations. The mean bond length averages each kind of bond's median. The formation energy is from the elements' crystals and molecules, whose runs had their own cutoff and k-meshes, with no correction. The electrons' responses are plain r²SCAN's. The spectrum is of independent electrons on a finer mesh, with the empty bands raised by HSE06's shift. Tauc's line is fitted where α is 30,000 to 200,000 per cm, and no gap is given where it ends well below the cells' lowest transitions. The index is at 633 nm, from ε∞ in a finite field, with that spectrum's dispersion.", "check_against_measurements": {"summary": "Against measurements on dense films and bulk glasses of oxides and oxynitrides, this method's mean error, and its root-mean-square error in a change, were: density 1% low and 5% (45 cases); Young's modulus 18% low and 21% (29 cases); index 1% high and 3% (34 cases); dielectric constant κ 3% low and 37% (76 cases); Tauc gap 13% low and 23% (31 cases, and 1 with no value). Over amorphous materials of all sorts, they were 1% high and 2% for 50 bond lengths, and 1% high and 13% for 53 coordination numbers. No formation energy or thermal conductivity was compared.", "properties": {"density": {"bar": "met", "least_change_taken_as_resolved": "12%"}, "Young's modulus": {"bar": "missed, with an error in a change of 21% (23% among films), against a bar of 11% and 64% for predicting no change", "least_change_taken_as_resolved": "26%"}, "refractive index": {"bar": "missed, with an error in a change of 4.1% among films, against a bar of 3.5% and 19% for predicting no change", "least_change_taken_as_resolved": "7%"}, "dielectric constant κ": {"bar": "missed, with an error in a change of 37% (45% among films), against a bar of 15% and 90% for predicting no change", "least_change_taken_as_resolved": "57%"}, "mean bond length": {"bar": "missed, with an error in a change of 2.7% among films, against a bar of 2% and 22% for predicting no change", "least_change_taken_as_resolved": "4%"}, "mean coordination number": {"bar": "missed, with an error in a change of 13% (15% among films), against a bar of 10% and 69% for predicting no change", "least_change_taken_as_resolved": "17%"}}}, "atoms_in_the_cell": {"Ga": 11, "Hf": 3, "In": 21, "O": 64, "Sn": 5}, "density_g_per_cm3": 6.569, "youngs_modulus_gpa": 106.594, "mean_coordination": 5.475, "mean_bond_length_angstrom": 2.085, "formation_energy_ev_per_atom": -2.0, "bulk_modulus_gpa": 89.681, "shear_modulus_gpa": 40.938, "failures": [], "structure_from_the_learned_potential": {"cubic_cell_side_angstrom": 11.068, "positions_angstrom": {"Ga": [[10.429, 8.21, 2.773], [4.326, 10.226, 7.769], [3.335, 8.226, 10.021], [10.277, 7.801, 6.046], [7.354, 9.063, 6.461], [2.78, 1.501, 0.13], [7.674, 9.995, 1.744], [2.362, 1.072, 5.715], [1.512, 6.787, 1.3], [4.159, 2.079, 8.826], [5.989, 4.857, 9.862]], "Hf": [[8.775, 3.404, 5.857], [7.721, 6.841, 3.677], [6.698, 7.867, 9.167]], "In": [[5.151, 6.528, 1.016], [7.259, 3.535, 2.315], [9.912, 1.231, 1.182], [1.399, 9.707, 7.941], [6.706, 1.36, 10.644], [8.909, 3.424, 9.167], [2.834, 4.97, 9.356], [1.786, 9.41, 4.149], [2.617, 6.134, 4.036], [10.271, 4.296, 3.125], [8.98, 10.174, 9.479], [3.606, 3.944, 1.834], [5.141, 8.828, 3.895], [0.687, 2.065, 8.46], [3.733, 3.739, 5.867], [10.449, 10.954, 5.922], [0.581, 4.645, 6.764], [3.857, 7.028, 6.829], [10.818, 6.842, 9.366], [7.638, 0.847, 4.118], [8.808, 6.711, 0.547]], "O": [[1.024, 4.219, 8.754], [8.662, 2.935, 3.783], [7.708, 5.27, 4.96], [7.308, 9.807, 8.266], [2.49, 1.445, 9.253], [5.223, 0.752, 8.037], [10.773, 7.675, 0.961], [6.867, 2.705, 6.338], [10.137, 2.991, 7.379], [10.469, 4.444, 5.116], [6.868, 3.332, 9.655], [8.301, 4.647, 7.507], [6.651, 10.738, 5.747], [2.361, 5.555, 6.127], [1.008, 0.313, 4.744], [8.704, 7.991, 9.85], [1.842, 2.609, 6.572], [5.974, 7.322, 2.697], [8.849, 0.042, 2.67], [0.315, 9.767, 2.539], [3.949, 1.685, 5.037], [8.166, 1.168, 8.938], [6.799, 8.12, 4.959], [3.091, 4.151, 3.872], [5.771, 6.081, 8.469], [7.243, 10.41, 0.008], [10.891, 2.874, 1.765], [0.561, 5.247, 1.897], [2.318, 8.391, 0.513], [8.05, 2.256, 0.87], [1.213, 7.484, 3.255], [10.981, 0.125, 7.948], [5.082, 8.049, 10.512], [7.62, 7.378, 7.332], [1.3, 5.952, 10.621], [0.329, 8.863, 9.531], [5.608, 4.565, 1.845], [9.673, 7.402, 4.299], [6.139, 2.037, 3.338], [6.94, 6.266, 10.765], [8.539, 5.433, 2.282], [2.892, 10.603, 6.65], [2.289, 3.394, 0.18], [9.218, 9.316, 6.272], [3.506, 1.814, 1.905], [10.526, 2.499, 10.222], [4.38, 5.059, 10.686], [2.84, 7.026, 8.656], [5.019, 5.525, 5.879], [6.17, 10.435, 2.888], [3.494, 7.9, 4.889], [10.719, 6.562, 7.314], [5.174, 8.619, 7.501], [4.668, 1.73, 10.584], [4.123, 3.72, 8.046], [3.22, 6.144, 1.906], [1.399, 0.391, 0.528], [3.604, 10.227, 3.523], [9.777, 5.182, 10.378], [0.74, 8.904, 6.012], [8.862, 1.193, 5.848], [3.136, 9.813, 9.148], [9.964, 10.518, 0.153], [8.46, 8.284, 2.137]], "Sn": [[7.098, 0.952, 7.234], [6.797, 5.647, 6.742], [4.551, 0.889, 3.264], [0.69, 9.632, 0.461], [0.37, 4.093, 0.16]]}}, "structure_relaxed_by_dft": {"cubic_cell_side_angstrom": 11.046, "positions_angstrom": {"Ga": [[10.403, 8.197, 2.78], [4.329, 10.217, 7.736], [3.338, 8.237, 10.016], [10.234, 7.779, 6.053], [7.306, 9.049, 6.455], [2.765, 1.49, 0.131], [7.667, 9.965, 1.719], [2.357, 1.082, 5.695], [1.512, 6.778, 1.306], [4.144, 2.091, 8.819], [5.96, 4.848, 9.801]], "Hf": [[8.76, 3.401, 5.848], [7.706, 6.818, 3.671], [6.708, 7.879, 9.154]], "In": [[5.143, 6.508, 1.007], [7.25, 3.529, 2.299], [9.915, 1.216, 1.168], [1.406, 9.676, 7.93], [6.692, 1.324, 10.62], [8.88, 3.411, 9.173], [2.818, 4.989, 9.328], [1.781, 9.393, 4.161], [2.613, 6.121, 4.038], [10.259, 4.275, 3.123], [9.055, 10.164, 9.381], [3.594, 3.931, 1.837], [5.12, 8.805, 3.87], [0.667, 2.051, 8.453], [3.762, 3.731, 5.851], [10.414, 10.937, 5.917], [0.6, 4.627, 6.755], [3.874, 7.017, 6.823], [10.789, 6.829, 9.355], [7.626, 0.84, 4.096], [8.784, 6.691, 0.547]], "O": [[1.011, 4.208, 8.753], [8.647, 2.924, 3.78], [7.72, 5.248, 4.958], [7.308, 9.793, 8.263], [2.472, 1.434, 9.221], [5.213, 0.773, 8.015], [10.757, 7.661, 0.962], [6.824, 2.727, 6.308], [10.112, 2.972, 7.368], [10.458, 4.43, 5.115], [6.831, 3.305, 9.63], [8.274, 4.623, 7.512], [6.614, 10.73, 5.736], [2.382, 5.543, 6.138], [0.988, 0.324, 4.736], [8.718, 7.97, 9.816], [1.846, 2.617, 6.569], [5.976, 7.316, 2.672], [8.845, 0.03, 2.66], [0.317, 9.762, 2.543], [3.961, 1.676, 5.029], [8.157, 1.172, 8.912], [6.769, 8.089, 4.951], [3.086, 4.135, 3.874], [5.735, 6.106, 8.428], [7.206, 10.355, 11.032], [10.887, 2.855, 1.776], [0.565, 5.235, 1.901], [2.319, 8.397, 0.529], [8.045, 2.24, 0.856], [1.201, 7.466, 3.269], [10.91, 0.088, 7.97], [5.091, 8.048, 10.489], [7.636, 7.359, 7.323], [1.299, 5.952, 10.599], [0.334, 8.85, 9.517], [5.59, 4.559, 1.854], [9.639, 7.377, 4.306], [6.13, 2.036, 3.31], [6.93, 6.254, 10.716], [8.522, 5.416, 2.28], [2.881, 10.567, 6.615], [2.284, 3.388, 0.177], [9.177, 9.309, 6.257], [3.479, 1.797, 1.911], [10.499, 2.477, 10.213], [4.361, 5.058, 10.658], [2.824, 7.052, 8.635], [5.027, 5.513, 5.841], [6.162, 10.411, 2.88], [3.488, 7.891, 4.889], [10.697, 6.531, 7.308], [5.199, 8.614, 7.47], [4.65, 1.714, 10.576], [4.124, 3.737, 8.034], [3.222, 6.14, 1.915], [1.348, 0.405, 0.503], [3.581, 10.205, 3.492], [9.753, 5.156, 10.377], [0.726, 8.887, 6.014], [8.83, 1.201, 5.839], [3.145, 9.824, 9.132], [9.91, 10.465, 0.158], [8.45, 8.254, 2.142]], "Sn": [[7.078, 0.978, 7.214], [6.795, 5.642, 6.724], [4.55, 0.878, 3.254], [0.671, 9.61, 0.471], [0.368, 4.08, 0.163]]}}, "run_times": ["melt and quench on the learned potential PET-MAD-S 1.6 (with VASP's single points, to correct its pressure), 6 runs (101 to 104 atoms): 2,543 to 4,222 s each on 16 vCPUs (AMD EPYC, Intel Xeon).", "r²SCAN+rVV10 relaxation in VASP, 6 runs (101 to 104 atoms): 2,226 to 7,147 s each on 16 vCPUs (AMD EPYC, Intel Xeon).", "r²SCAN response to a field in VASP, 4 runs (101 to 104 atoms): 1,252 to 3,504 s each on 16 vCPUs (AMD EPYC, Intel Xeon).", "r²SCAN+rVV10 force constants in VASP, 4 runs (101 to 104 atoms): 1,626 to 2,377 s each on 16 vCPUs (AMD EPYC).", "r²SCAN+rVV10 elastic constants in VASP, 6 runs (101 to 104 atoms): 2,444 to 4,067 s each on 16 vCPUs (AMD EPYC).", "HSE06 levels in VASP, 4 runs (101 to 104 atoms): 204 to 368 s each on 16 vCPUs (AMD EPYC, Intel Xeon).", "r²SCAN optical spectrum in VASP, 4 runs (101 to 104 atoms): 1,419 to 2,323 s each on 16 vCPUs (AMD EPYC, Intel Xeon)."]}